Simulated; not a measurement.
{"material": "amorphous Zr₀.₆Ti₀.₄O₂ on GaN", "family": "amorphous insulators on GaN and silicon carbide", "design": {"channel": "GaN", "host": "Zr", "guest": "Ti", "share": 0.4, "nitrogen": 0}, "what": "one cell of amorphous Zr₀.₆Ti₀.₄O₂", "formula": "Ti14Zr21O70", "method": "Quenched from the melt with the learned potential PET-MAD, which also gave the vibrations, and relaxed with its cell in r²SCAN (our DFT code). The gap with vibrations is from one snapshot, so its difference from the gap at rest is noisy. A gap is at Γ. It passes over one filled level for every 20 anions, and up to as many empty ones that are spread over fewer than ten atoms. The optical permittivity is from r²SCAN in VASP.", "check_against_measurements": {"summary": "Barriers for holes were compared with 18 photoemission values from three groups, mostly of simple oxides on GaN. A change of insulator within one group's values was 0.63 eV off, against 1.03 eV for predicting no change, but among the metal oxides alone it was hardly better than predicting no change. Barriers for electrons failed the same check (1.6 eV off, no better than no change), and oxynitrides, the interface's own dipole and the other properties are unchecked.", "properties": {"barrier for holes": {"bar": "missed, with an error in a change of 0.63 eV, where 0.5 was allowed and predicting no change gives 1.03", "least_change_taken_as_resolved": "0.65 eV"}}, "failed": {"barrier for electrons": "an error in a change of 1.63 eV, against a bar of 0.50 and 1.60 for predicting no change"}}, "known_limit": "Against 12 measured cases on GaN and SiC, ten of this method's conduction edges were within about 0.8 eV, as often high as low. MgO's was about 3 eV too low, and that of an oxide of Al and Ti 1.5 eV too high. So a change in the barrier for electrons between insulators was no better than predicting none.", "caveats": ["By our own rule, a cell is partly crystallised if its cations' strongest Bragg peak is over half a perfect crystal's. Glassy ones have 0.15 to 0.4 of it, and some lie between.", "The hybrid's gaps of these glasses can miss those of real films by about 2 eV either way. Silica's is 9.9 eV against a measured 8.9 (Afanas'ev and Stesmans, 2000), and MgO's barriers on GaN are 2.3 eV for holes and 0.1 for electrons, against a measured 1.2 and 2.8 (Supardan and colleagues, 2019)."], "quench_ps": 15.0, "partly_crystallised": false, "density_g_cm3": 4.661, "optical_permittivity_zz": 4.783, "gap_ev": {"r2scan": 3.536, "hse06": 4.745, "dielectric_dependent_pbe0": 5.114, "dielectric_dependent_pbe0_with_vibrations": 5.218}, "cations": {"Ti": {"anions_around": 5.357, "median_bond_angstrom": 1.913}, "Zr": {"anions_around": 6.619, "median_bond_angstrom": 2.134}}, "largest_force_left_ev_angstrom": 0.054, "structure_from_learned_potential": {"lattice_angstrom": [[10.993, 0.0, 0.0], [0.0, 10.993, 0.0], [0.0, 0.0, 10.993]], "sites_fractional": [["O", 0.2537, 0.9083, 0.697], ["O", 0.7289, 0.4664, 0.5239], ["O", 0.3268, 0.2283, 0.1926], ["O", 0.0358, 1.0, 0.7758], ["O", 0.4475, 0.0299, 0.2217], ["O", 0.7138, 0.3839, 0.7701], ["Ti", 0.6102, 0.5883, 0.5364], ["Zr", 0.6675, 0.292, 0.598], ["Zr", 0.4781, 0.227, 0.3084], ["Ti", 0.0456, 0.572, 0.9314], ["Ti", 0.1527, 0.3167, 0.0193], ["Ti", 0.4804, 0.8693, 0.1994], ["Zr", 0.0087, 0.797, 0.0872], ["O", 0.9124, 0.9298, 0.9887], ["O", 0.2235, 0.3824, 0.6861], ["O", 0.0723, 0.733, 0.6403], ["Zr", 0.538, 0.8799, 0.4697], ["O", 0.8183, 0.2452, 0.5007], ["O", 0.0456, 0.9556, 0.4765], ["Zr", 0.0469, 0.0605, 0.9617], ["O", 0.9028, 0.1692, 0.9979], ["O", 0.5921, 0.8078, 0.0936], ["Zr", 0.7836, 0.1593, 0.1567], ["Ti", 0.7467, 0.8896, 0.007], ["O", 0.1766, 0.6002, 0.8331], ["O", 0.4583, 0.7477, 0.5828], ["O", 0.6816, 0.03, 0.057], ["O", 0.8884, 0.5021, 0.2957], ["O", 0.4444, 0.6975, 0.8789], ["O", 0.6451, 0.1937, 0.2597], ["Zr", 0.5891, 0.6285, 0.0175], ["Zr", 0.0992, 0.2423, 0.6916], ["O", 0.2276, 0.8014, 0.4585], ["Zr", 0.8093, 0.6416, 0.8015], ["O", 0.8511, 0.7936, 0.6978], ["O", 0.0614, 0.7495, 0.2674], ["O", 0.0398, 0.576, 0.4538], ["O", 0.6379, 0.9004, 0.3111], ["Ti", 0.6165, 0.0933, 0.8583], ["O", 0.6376, 0.8967, 0.627], ["O", 0.155, 0.4037, 0.2003], ["O", 0.8033, 0.3446, 0.1144], ["O", 0.1229, 0.1765, 0.1157], ["Zr", 0.3449, 0.4625, 0.171], ["O", 0.4707, 0.5291, 0.4732], ["O", 0.2691, 0.1336, 0.6733], ["O", 0.6489, 0.7012, 0.4315], ["Ti", 0.8126, 0.5065, 0.1399], ["O", 0.5232, 0.2728, 0.4881], ["O", 0.5018, 0.3836, 0.692], ["Ti", 0.9343, 0.1091, 0.4445], ["O", 0.1044, 0.9523, 0.1139], ["O", 0.8852, 0.0804, 0.2908], ["Zr", 0.1644, 0.2409, 0.3148], ["O", 0.2872, 0.4027, 0.0035], ["O", 0.9904, 0.2839, 0.3531], ["O", 0.8575, 0.7821, 0.3892], ["O", 0.2675, 0.0485, 0.9508], ["O", 0.9498, 0.711, 0.9156], ["O", 0.684, 0.606, 0.1859], ["Ti", 0.3482, 0.0704, 0.811], ["O", 0.8406, 0.0243, 0.5524], ["O", 0.9523, 0.5262, 0.7809], ["O", 0.0983, 0.1633, 0.5168], ["O", 0.1557, 0.8311, 0.92], ["O", 0.018, 0.392, 0.5947], ["Zr", 0.3688, 0.3969, 0.5644], ["Zr", 0.2945, 0.72, 0.9837], ["Zr", 0.9029, 0.4088, 0.4555], ["Zr", 0.271, 0.043, 0.146], ["O", 0.4113, 0.0041, 0.4856], ["O", 0.7415, 0.9756, 0.8436], ["Ti", 0.7897, 0.942, 0.6823], ["Zr", 0.8478, 0.3245, 0.898], ["O", 0.7633, 0.539, 0.9648], ["Ti", 0.5589, 0.3478, 0.8493], ["O", 0.9288, 0.2452, 0.7637], ["Ti", 0.113, 0.8539, 0.7598], ["O", 0.4365, 0.7799, 0.3368], ["O", 0.4154, 0.62, 0.1005], ["O", 0.2146, 0.062, 0.3291], ["Ti", 0.7363, 0.7648, 0.2881], ["O", 0.2665, 0.5833, 0.3095], ["O", 0.137, 0.2212, 0.88], ["Zr", 0.0302, 0.7784, 0.4543], ["O", 0.0153, 0.4067, 0.9729], ["O", 0.2979, 0.3088, 0.4185], ["O", 0.4598, 0.1918, 0.8556], ["O", 0.6457, 0.6384, 0.6988], ["O", 0.8255, 0.8053, 0.1441], ["O", 0.6526, 0.1423, 0.7068], ["Zr", 0.1136, 0.544, 0.6514], ["O", 0.273, 0.5685, 0.563], ["O", 0.9558, 0.5922, 0.1068], ["O", 0.6813, 0.7568, 0.8963], ["Zr", 0.2291, 0.0076, 0.52], ["Zr", 0.0718, 0.5658, 0.2591], ["Ti", 0.33, 0.6744, 0.4367], ["O", 0.6726, 0.2362, 0.935], ["O", 0.4902, 0.3932, 0.2405], ["O", 0.5301, 0.4621, 0.9535], ["O", 0.3385, 0.8596, 0.1036], ["O", 0.1578, 0.6372, 0.0717], ["O", 0.4863, 0.9629, 0.821], ["Zr", 0.5323, 0.7872, 0.7484]]}, "structure_after_r2scan": {"lattice_angstrom": [[10.982, -0.037, -0.326], [-0.037, 11.215, -0.071], [-0.326, -0.071, 10.73]], "sites_fractional": [["O", 0.2751, 0.9183, 0.7155], ["O", 0.7284, 0.4765, 0.5419], ["O", 0.3185, 0.2082, 0.1983], ["O", 0.9952, 0.9891, 0.7751], ["O", 0.4484, 0.0164, 0.2379], ["O", 0.7132, 0.3858, 0.7799], ["Ti", 0.6071, 0.5928, 0.5429], ["Zr", 0.6685, 0.3006, 0.604], ["Zr", 0.4774, 0.2205, 0.3068], ["Ti", 0.0449, 0.564, 0.9424], ["Ti", 0.1593, 0.3016, 0.0112], ["Ti", 0.4827, 0.8613, 0.1943], ["Zr", 0.0086, 0.7882, 0.0995], ["O", 0.9059, 0.9243, 0.0035], ["O", 0.2286, 0.3775, 0.6846], ["O", 0.0935, 0.7243, 0.6559], ["Zr", 0.5591, 0.8738, 0.4658], ["O", 0.8091, 0.2712, 0.4775], ["O", 0.0787, 0.9305, 0.555], ["Zr", 0.0364, 0.0481, 0.9629], ["O", 0.8992, 0.1646, 0.9887], ["O", 0.5836, 0.8144, 0.0754], ["Zr", 0.7691, 0.1772, 0.1389], ["Ti", 0.7409, 0.8872, 0.0097], ["O", 0.1829, 0.5865, 0.8489], ["O", 0.4697, 0.7432, 0.5739], ["O", 0.6758, 0.0322, 0.0445], ["O", 0.8535, 0.5589, 0.3116], ["O", 0.4381, 0.7094, 0.8677], ["O", 0.6399, 0.1852, 0.2543], ["Zr", 0.58, 0.6337, 0.0047], ["Zr", 0.0971, 0.2454, 0.6777], ["O", 0.2406, 0.7991, 0.4557], ["Zr", 0.8105, 0.6423, 0.803], ["O", 0.8621, 0.7868, 0.6977], ["O", 0.0594, 0.731, 0.2771], ["O", 0.0391, 0.5824, 0.4692], ["O", 0.6501, 0.8805, 0.3045], ["Ti", 0.6205, 0.0924, 0.8592], ["O", 0.653, 0.891, 0.6315], ["O", 0.1689, 0.3976, 0.1809], ["O", 0.801, 0.3567, 0.1268], ["O", 0.1159, 0.1676, 0.1126], ["Zr", 0.3491, 0.4672, 0.1578], ["O", 0.47, 0.5278, 0.4677], ["O", 0.2564, 0.1319, 0.662], ["O", 0.6656, 0.6993, 0.4426], ["Ti", 0.7992, 0.5163, 0.14], ["O", 0.5199, 0.2745, 0.4867], ["O", 0.5044, 0.3823, 0.6919], ["Ti", 0.8971, 0.1343, 0.4446], ["O", 0.1068, 0.9422, 0.1162], ["O", 0.8963, 0.1235, 0.2758], ["Zr", 0.1465, 0.2401, 0.3057], ["O", 0.2962, 0.3793, 0.9934], ["O", 0.0129, 0.3726, 0.3357], ["O", 0.874, 0.8048, 0.404], ["O", 0.2714, 0.0492, 0.9544], ["O", 0.9467, 0.7005, 0.9336], ["O", 0.6614, 0.6079, 0.1783], ["Ti", 0.3452, 0.0665, 0.8118], ["O", 0.8327, 0.0251, 0.5429], ["O", 0.9515, 0.5322, 0.7807], ["O", 0.0561, 0.1769, 0.4925], ["O", 0.1454, 0.8344, 0.9008], ["O", 0.0138, 0.4001, 0.6002], ["Zr", 0.3671, 0.3991, 0.5587], ["Zr", 0.2837, 0.7229, 0.9661], ["Zr", 0.8953, 0.4422, 0.4566], ["Zr", 0.27, 0.0316, 0.1548], ["O", 0.4296, 0.9902, 0.5001], ["O", 0.7447, 0.9779, 0.8376], ["Ti", 0.8218, 0.94, 0.6911], ["Zr", 0.8582, 0.3127, 0.8829], ["O", 0.7539, 0.5542, 0.9671], ["Ti", 0.5577, 0.3426, 0.8564], ["O", 0.9169, 0.242, 0.7361], ["Ti", 0.1142, 0.8713, 0.7347], ["O", 0.4433, 0.7696, 0.3321], ["O", 0.4064, 0.621, 0.0851], ["O", 0.2066, 0.0593, 0.3408], ["Ti", 0.756, 0.7475, 0.3013], ["O", 0.2679, 0.5762, 0.3079], ["O", 0.1246, 0.2043, 0.8677], ["Zr", 0.0461, 0.7712, 0.4648], ["O", 0.0233, 0.3949, 0.958], ["O", 0.2799, 0.3048, 0.4201], ["O", 0.4613, 0.1905, 0.8543], ["O", 0.6372, 0.6364, 0.7103], ["O", 0.8227, 0.7859, 0.1454], ["O", 0.6536, 0.1565, 0.7102], ["Zr", 0.1258, 0.5399, 0.6618], ["O", 0.2777, 0.5671, 0.5652], ["O", 0.9624, 0.5582, 0.112], ["O", 0.6839, 0.7654, 0.89], ["Zr", 0.2501, 0.998, 0.5184], ["Zr", 0.077, 0.5434, 0.269], ["Ti", 0.3417, 0.6726, 0.4365], ["O", 0.6774, 0.2386, 0.9466], ["O", 0.4822, 0.3842, 0.2396], ["O", 0.5275, 0.4585, 0.958], ["O", 0.3358, 0.8569, 0.0984], ["O", 0.1522, 0.65, 0.0719], ["O", 0.4931, 0.9705, 0.823], ["Zr", 0.5364, 0.7998, 0.748]]}, "run_times": ["r²SCAN and HSE06 on the channel's crystal in our DFT code (4 atoms): 11 s on 16 vCPUs (Intel Xeon).", "melt, quench and vibrations of the glass with PET-MAD, 6 runs (105 atoms): 2,204 to 2,506 s each on 4 vCPUs (AMD EPYC).", "r²SCAN relaxation of the glass in our DFT code, 6 runs (105 atoms): 229 to 558 s each on 16 vCPUs (AMD EPYC).", "levels of the glass in our DFT code, once with HSE06 and twice with dielectric-dependent PBE0, 6 runs (105 atoms): 241 to 384 s each on 16 vCPUs (AMD EPYC).", "melt and quench of the insulator on the channel with PET-MAD, 10 runs (282 atoms): 758 to 1,678 s each on 16 vCPUs (AMD EPYC, Intel Xeon).", "r²SCAN relaxation of the stack in our DFT code, 10 runs (372 atoms): 337 to 527 s each on 16 vCPUs (AMD EPYC, Intel Xeon)."]}